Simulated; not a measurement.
{"formula": "Ba6Au3IBr2", "space_group": "C2/m", "property": "relaxed structure and formation energy", "method": {"name": "r²SCAN+rVV10", "program": "dft"}, "notes": ["A learned potential took the relaxation's first steps, and DFT finished it. No distortion of lower symmetry was looked for, except any that an order of spins or orbitals brings, so the crystal may be unstable against one.", "The values with spin–orbit coupling rest on a further run, with no atom moved. All the others leave it out.", "The hull is built from a list of measured and predicted phases of these elements, in the same method. Most of those were relaxed by a learned potential and then loosely by DFT, which in a few left the potential's cell as it was.", "In our tests the cohesive energies of 22 transition metals missed by 0.4 eV per atom on average, and a compound carries its elements' errors in proportion.", "A label such as Ba1 counts that element's sites, in the structure's order.", "The formation energy is relative to bcc Ba, fcc Au, solid I₂ and solid Br₂.", "Our list of phases has no other structure of this formula, so none was compared.", "Its two gaps alone don't show whether spin–orbit coupling has inverted the bands."], "caution": "Some of these results are doubtful; see the notes after them.", "values": {"formation_energy_eV_per_atom": -1.29, "energy_above_hull_meV_per_atom": 15, "cohesive_energy_eV_per_atom": 3.72, "band_gap_eV": 0.0, "states_at_fermi_level_per_eV_per_atom": 0.23, "unenhanced_sommerfeld_coefficient_mJ_per_K2_per_mol_of_atoms": 0.54, "density_g_per_cm3": 6.07, "volume_Å3_per_atom": 38.79, "magnetic_order": "none", "formation_energy_with_spin_orbit_eV_per_atom": -1.295, "band_gap_with_spin_orbit_eV": 0.09, "dimensions_of_bonding": 3, "is_polar": false, "nearest_neighbours_Å": {"Ba–Au": 3.2, "Ba–Br": 3.53, "Ba–I": 3.61}, "neighbours": {"Ba1": "3 Au (2 at 3.25 and 1 at 3.27 Å) and 3 Br at 3.53 Å", "Ba2": "3 Au (1 at 3.21 and 2 at 3.26 Å), 2 Br at 3.56 Å and 1 I at 3.61 Å", "Ba3": "3 Au (2 at 3.20 and 1 at 3.23 Å), 1 Br at 3.58 Å and 2 I at 3.61 Å", "Au1 and Au2": "6 Ba at 3.20 to 3.27 Å [octahedron]", "I": "6 Ba at 3.61 Å [IBa₆ octahedron, angles 79 to 101°]", "Br": "6 Ba (3 at 3.53, 2 at 3.56 and 1 at 3.58 Å) [BrBa₆ octahedron, angles 80 to 101°]"}, "lowest_mixture_of_other_formulas": [{"formula": "Ba3Au2", "space_group": "R-3", "share_of_atoms": 0.625, "formation_energy_eV_per_atom": -0.629, "structure_is_from": "the Materials Project"}, {"formula": "BaIBr", "space_group": "Pnma", "share_of_atoms": 0.25, "formation_energy_eV_per_atom": -2.372, "structure_is_from": "the Materials Project"}, {"formula": "BaBr2", "space_group": "Pnma", "share_of_atoms": 0.125, "formation_energy_eV_per_atom": -2.556, "structure_is_from": "the Materials Project"}], "energy_above_that_mixture_meV_per_atom": 15}, "structure": {"cell": {"a": 21.536, "b": 4.596, "c": 10.001, "beta": 109.88}, "sites": [["Ba", "4i", 0.1612, 0, 0.0959], ["Ba", "4i", 0.1755, 0, 0.5668], ["Ba", "4i", 0.4931, 0, 0.7731], ["Au", "2a", 0, 0, 0], ["Au", "4i", 0.334, 0, 0.6703], ["I", "2c", 0, 0, 0.5], ["Br", "4i", 0.3336, 0, 0.1686]], "relaxed_in": "r²SCAN+rVV10", "before_relaxation": {"source": "a calculated one from the Alexandria database", "space_group": "C2/m", "cell": {"a": 21.972, "b": 4.705, "c": 10.194, "beta": 109.56}, "sites": [["Ba", "4i", 0.1604, 0, 0.0977], ["Ba", "4i", 0.1759, 0, 0.5649], ["Ba", "4i", 0.4926, 0, 0.7739], ["Au", "2a", 0, 0, 0], ["Au", "4i", 0.334, 0, 0.6702], ["I", "2c", 0, 0, 0.5], ["Br", "4i", 0.3331, 0, 0.1676]]}}, "notes_on_the_results": {"notes": ["The states at the Fermi level are averaged over about 0.1 eV. Its bands overlap so little that this average may be what gives it most of them, so they and the Sommerfeld coefficient are only rough.", "Through its 3 Br, Ba1 shares edges with 3 Ba, and corners with 9 Ba (Ba–Br–Ba 80 to 179°). Through its 1 I and 2 Br, Ba2 shares edges with 3 Ba, and corners with 9 Ba (Ba–Br/I–Ba 80 to 180°). Through its 2 I and 1 Br, Ba3 shares edges with 3 Ba, and corners with 9 Ba (Ba–Br/I–Ba 79 to 180°). That count leaves out Au.", "No moments survive from a start with parallel spins.", "It has no gap, as the valence and conduction bands overlap, by at least 0.16 eV."], "on_the_method": {"known_error": "On compounds with a large volume per atom in our tests, it missed measured formation enthalpies by 0.06 eV per atom and volumes by 1.7% on average. Its competing phases and elements may have used any of our builds. Put on one zero, their energies agreed within 0.13 meV per atom in nine of ten, but about one magnetic run in fifty ended in another state."}}, "run_times": {"relaxation_and_ground_state": ["The learned potential PET-MAD, first guess at the structure, which DFT may not use (12 atoms): 7 s on 4 vCPUs (AMD EPYC).", "r²SCAN+rVV10 single point (12 atoms, 24 k-points, spin-polarised): 66 s on 4 vCPUs (Intel Xeon).", "r²SCAN+rVV10 single point, 2 runs (12 atoms, 80 k-points, light settings): 16 s and 22 s (spin-polarised) on 16 vCPUs (Intel Xeon).", "r²SCAN+rVV10 relaxation, 2 runs (12 atoms): 23 s (96 k-points, 5 steps) and 31 s (192 k-points, 2 steps) on 16 vCPUs (Intel Xeon).", "r²SCAN+rVV10 single point with band energies, 3 runs (12 atoms, 96 k-points): from 7 s (bands at 31 k-points) to 51 s (bands at 156 k-points) on 16 vCPUs, summing to 85 s.", "r²SCAN+rVV10 single point with density of states (12 atoms, 60 k-points, 480-point k-mesh for the density of states): 56 s on 16 vCPUs (Intel Xeon).", "r²SCAN+rVV10+SOC single point with density of states (12 atoms, 60 k-points, 480-point k-mesh for the density of states): 10 min on 16 vCPUs (Intel Xeon).", "r²SCAN+rVV10+SOC single point with band energies, 2 runs (12 atoms, 60 k-points): 28 s (bands at 12 k-points) and 56 s (with a search for the band edges over many further k-points) on 16 vCPUs (Intel Xeon).", "Together these used 4.2 vCPU-hours."]}}